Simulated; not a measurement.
{"formula": "Sc3MgCu4", "space_group": "R-3m", "property": "orbital make-up of the electronic states", "method": {"name": "r²SCAN, with Löwdin's projections of the states", "program": "our DFT code", "known_error": "In our tests on 61 crystals, our DFT code and VASP agreed within 0.05 eV on a centre and 1 point on a share nine times in ten, but another choice of orbitals often changes a share by 10 to 60% of itself, and typically moves a centre by 0.1 eV, or by 0.3 for an early metal's d and 0.7 for a metal's p."}, "notes": ["Our DFT code projects the states on free atoms' orbitals, made orthogonal by Löwdin's method, and our own script averages over energy, so counts and shares are approximate.", "A shell's centre is the mean energy of the middle 80% of its filled states, over all its element's atoms, and its marks are the means around their 10% and 90% points. Its count includes its share of the bonds, so a formally empty shell has one too.", "Energies are from the Fermi level, and states are counted down to −12 eV, or −17 for Sc 3d. A shell may have gaps between its marks, so its centre is a mean and needn't be a level. Weight in a distant band can pull a mark far out, and the centre too.", "Densities of states are of both spins, and are converged to about 5%, except beside narrow peaks and in dips. Those at the Fermi level are averaged over about 0.1 eV, so beside a steep edge they take in its tail.", "The rest of the states lies in shells that aren't named, such as most elements' outer s, or in no orbital, as between the atoms. Most metals' empty p shells aren't projected on, so their neighbours' counts and shares take in part of that weight.", "The d shell of Sc is wide enough to take in part of the neighbours' states, so its weight in the filled states and at the Fermi level can be too high."], "structure": {"cell": {"a": 4.531, "c": 22.306}, "sites": [["Sc", "3a", 0, 0, 0], ["Sc", "6c", 0, 0, 0.2474], ["Mg", "3b", 0, 0, 0.5], ["Cu", "6c", 0, 0, 0.1236], ["Cu", "6c", 0, 0, 0.3739]], "relaxed_in": "r²SCAN", "starting_structure": "a calculated one from the Alexandria database"}, "values": {"filled_shells": {"Sc 3d": {"electrons_per_atom": 2.0, "centre_eV": -1.92, "lower_mark_eV": -4.1, "upper_mark_eV": -0.3}, "Cu 3d": {"electrons_per_atom": 9.7, "centre_eV": -3.32, "lower_mark_eV": -3.9, "upper_mark_eV": -2.7}}, "states_at_the_fermi_level_per_eV_per_atom": 0.53, "mean_states_per_eV_per_atom_in_ranges_from_the_fermi_level": {"−1.5 to 0 eV": 0.51, "−0.3 to 0 eV": 0.57, "0 to 0.3 eV": 0.62, "0 to 1.5 eV": 0.68}, "shares_at_the_fermi_level_percent": {"Sc 3d": 58, "Cu 3d": 9, "the rest": 33}, "states_at_the_fermi_level_per_eV_per_atom_of_its_element": {"Sc 3d": 0.81, "Cu 3d": 0.093}}, "ground_state": {"method": "r²SCAN", "program": "our DFT code", "energy_above_hull_meV_per_atom": 8, "magnetic_order": "none"}, "notes_on_the_results": {"notes": ["Within 1.5 eV of the Fermi level the density of states, per eV and atom and averaged over about 0.1 eV, is highest (0.98) at +1.45 eV. Within 1.5 eV of the Fermi level it is lowest (0.28) at −1.40 eV."]}, "run_times": {"this_property": ["Our DFT code, r²SCAN single point with density of states (8 atoms, 9×9×9 k-mesh, 17×17×17 k-mesh for the density of states): 25 s on 16 vCPUs (AMD EPYC)."]}}